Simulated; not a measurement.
{"formula": "MgNiPtZn", "space_group": "I-4m2", "property": "relaxed structure and formation energy", "method": {"name": "r²SCAN", "program": "our DFT code", "known_error": "On alloys and other crystals with few anions or none in our tests, it missed measured formation enthalpies by 0.05 eV per atom and volumes by 1.5% on average. Its competing phases and elements may have used any of our builds. Put on one zero, their energies agreed within 0.13 meV per atom in nine of ten, but about one magnetic run in fifty ended in another state."}, "notes": ["A learned potential took the relaxation's first steps, and DFT finished it. No distortion of lower symmetry was looked for, except any that an order of spins or orbitals brings, so the crystal may be unstable against one.", "The values with spin–orbit coupling rest on a further run, with no atom moved. All the others leave it out. In our tests on six compounds, our DFT code and VASP differed by 0.01 eV per atom on average in the coupling's effect on the formation energy.", "The hull is built from a list of measured and predicted phases of these elements, in the same method. Most of those were relaxed by a learned potential and then loosely by DFT, which in a few left the potential's cell as it was.", "In our tests the cohesive energies of 22 transition metals missed by 0.4 eV per atom on average, and a compound carries its elements' errors in proportion.", "The states at the Fermi level are averaged over about 0.1 eV.", "The formation energy is relative to hcp Mg, ferromagnetic fcc Ni, fcc Pt and hcp Zn.", "Our list of phases has no other structure of this formula, so none was compared."], "structure": {"cell": {"a": 3.986, "c": 6.89}, "sites": [["Mg", "2a", 0, 0, 0], ["Ni", "2c", 0, 0.5, 0.25], ["Pt", "2d", 0, 0.5, 0.75], ["Zn", "2b", 0, 0, 0.5]], "relaxed_in": "r²SCAN", "before_relaxation": {"source": "a calculated one from the Alexandria database", "space_group": "I-4m2", "cell": {"a": 4.005, "c": 7.074}, "sites": [["Mg", "2a", 0, 0, 0], ["Ni", "2c", 0, 0.5, 0.25], ["Pt", "2d", 0, 0.5, 0.75], ["Zn", "2b", 0, 0, 0.5]]}}, "values": {"formation_energy_eV_per_atom": -0.5, "energy_above_hull_meV_per_atom": 83, "cohesive_energy_eV_per_atom": 3.88, "band_gap_eV": 0.0, "states_at_fermi_level_per_eV_per_atom": 0.28, "unenhanced_sommerfeld_coefficient_mJ_per_K2_per_mol_of_atoms": 0.67, "density_g_per_cm3": 10.42, "volume_Å3_per_atom": 13.68, "magnetic_order": "none", "formation_energy_with_spin_orbit_eV_per_atom": -0.484, "band_gap_with_spin_orbit_eV": 0.0, "states_at_fermi_level_with_spin_orbit_per_eV_per_atom": 0.29, "dimensions_of_bonding": 3, "is_polar": false, "nearest_neighbours_Å": {"Mg–Ni": 2.63, "Mg–Pt": 2.63, "Ni–Zn": 2.63}, "neighbours": {"Mg": "4 Ni at 2.63 Å, 4 Pt at 2.63 Å and 4 Zn at 2.82 Å [cuboctahedron]", "Ni": "4 Mg at 2.63 Å, 4 Zn at 2.63 Å and 4 Pt at 2.82 Å [cuboctahedron]", "Pt": "4 Mg at 2.63 Å, 4 Zn at 2.63 Å and 4 Ni at 2.82 Å [cuboctahedron]", "Zn": "4 Ni at 2.63 Å, 4 Pt at 2.63 Å and 4 Mg at 2.82 Å [cuboctahedron]"}, "shortest_distances_of_other_pairs_Å": {"Mg–Mg": 3.99, "Ni–Ni": 3.99, "Pt–Pt": 3.99, "Zn–Zn": 3.99}, "lowest_mixture_of_other_formulas": [{"formula": "MgPt", "space_group": "P4/mmm", "share_of_atoms": 0.5, "formation_energy_eV_per_atom": -0.912, "structure_is_by_analogy": true}, {"formula": "NiZn", "space_group": "P4/mmm", "share_of_atoms": 0.5, "formation_energy_eV_per_atom": -0.254, "structure_is_from": "the Materials Project"}], "energy_above_that_mixture_meV_per_atom": 83}, "notes_on_the_results": {"notes": ["No lower state came from starting with parallel or opposed spins."]}, "run_times": {"relaxation_and_ground_state": ["The learned potential PET-OMat, first guess at the structure, which DFT may not use (4 atoms): 9 s on 4 vCPUs (AMD EPYC).", "Our DFT code, r²SCAN single point, 8 runs: from 10 s (4 atoms, 600 k-points, light settings) to 48 s (8 atoms, 300 k-points, spin-polarised, light settings) on 4 vCPUs (Intel Xeon), summing to 3.0 min.", "Our DFT code, r²SCAN relaxation (4 atoms, 800 k-points, 5 steps): 19 s on 4 vCPUs (Intel Xeon).", "Our DFT code, r²SCAN relaxation (4 atoms, 3,888 k-points, 5 steps): 24 s on 16 vCPUs (Intel Xeon).", "Our DFT code, r²SCAN single point with band energies (4 atoms, 800 k-points, bands at 336 k-points): 28 s on 4 vCPUs (Intel Xeon).", "Our DFT code, r²SCAN single point with density of states (4 atoms, 15×15×15 k-mesh): 38 s on 4 vCPUs (Intel Xeon).", "Our DFT code, r²SCAN+SOC single point with density of states (4 atoms, 15×15×15 k-mesh): 36 s on 16 vCPUs (Intel Xeon).", "Together these used 34 vCPU-minutes."]}}